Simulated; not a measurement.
{"formula": "Tl2PbPo2", "space_group": "R-3m", "property": "Bader charges", "method": {"name": "r²SCAN+rVV10, with Bader's analysis of the density", "program": "our DFT code", "known_error": "In our tests on over 100 crystals, our DFT code's and VASP's mean charges of an element differed by 0.01 e in the median, and by about 0.3 e at most, in perchlorates, where our DFT code's match a calculation with all the electrons."}, "notes": ["A Bader charge is not an oxidation state: in a salt it's usually smaller, and in an alloy it also counts how the atoms share the space.", "Our own script averages the atoms' charges, and gives any maximum of the density on a bond between two like atoms of a non-metal or metalloid to those atoms.", "The values leave out spin–orbit coupling.", "The remaining notes are on the crystal's structure and ground state.", "Nearly all the compounds of Po from which the hull is built are copies of like elements' compounds, so a missing competing phase is likelier than usual.", "Without spin–orbit coupling, the gap in r²SCAN+rVV10 of a compound of Pb, Bi or Po can be far wider than the real one, as it is in PbTe and Bi₂Te₃.", "With spin–orbit coupling a gap in r²SCAN+rVV10 is usually too narrow, so it needn't be nearer the real one than the gap without."], "values": {"mean_charges_e": {"Tl": 0.29, "Pb": 0.63, "Po": -0.6}, "mean_basin_volumes_Å3": {"Tl": 31.5, "Pb": 29.6, "Po": 43.3}}, "structure": {"cell": {"a": 4.791, "c": 27.035}, "sites": [["Tl", "6c", 0, 0, 0.2013], ["Pb", "3a", 0, 0, 0], ["Po", "6c", 0, 0, 0.4013]], "relaxed_in": "r²SCAN+rVV10", "starting_structure": "a guess, made by putting other elements into another crystal's structure, with its cell estimated from like compounds, by learned potentials and a fit to DFT's volumes"}, "ground_state": {"method": "r²SCAN+rVV10", "program": "our DFT code", "energy_above_hull_meV_per_atom": 35, "magnetic_order": "none"}, "notes_on_the_results": {"notes": ["The remaining notes are on the crystal's structure and ground state.", "The crystal's relaxation began in space group C2/m with 5 atoms in the primitive cell, and ended within 0.03 Å of the higher symmetry of space group R-3m.", "Spin–orbit coupling takes the ground state's density of states at the Fermi level from 0.00 to 0.03 per eV per atom."]}, "run_times": {"this_property": ["Our DFT code, r²SCAN+rVV10 single point with Bader charges (5 atoms, 240 k-points): 11 s on 4 vCPUs (AMD EPYC)."]}}